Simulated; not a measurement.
{"formula": "Na3AgHf2Se6", "space_group": "C2/m", "property": "effective masses", "method": {"name": "r²SCAN without spin–orbit coupling or phonons, as the bare bands' conductivity masses, averaged over each edge's carriers at 300 K", "program": "The DFT code and BoltzTraP2 26.3.1", "known_error": "In our tests against HSE06 with spin–orbit coupling, r²SCAN's mean masses were 8% off for the electrons of 12 semiconductors and 13% off for the holes of nine, which were mostly too light."}, "notes": ["A carrier's mass is the harmonic mean over directions.", "The distance to the next band is the least at one k-point, among the states within 0.1 eV of the edge.", "Coordinates of k are in the reciprocal axes of the conventional cell.", "The remaining notes are on the crystal's structure and ground state.", "r²SCAN puts Cu's and Ag's filled d levels too high, so such a compound's gap is typically 0.6 to 1.1 eV too narrow, and can close."], "values": {"electron_mass_mₑ": 0.82, "electron_masses_by_direction_mₑ": {"along b": 0.64, "at 18° from [101]": 0.68, "at 14° from [10−1]": 1.6}, "electron_density_of_states_mass_mₑ": 1.0, "effective_density_of_conduction_states_at_300_K_per_cm3": 2.5e+19, "conduction_bottom_at": "zone-boundary point k = (0, 1, 0)", "distance_to_the_next_conduction_band_eV": 0.18, "hole_mass_mₑ": 0.64, "hole_masses_by_direction_mₑ": {"at 9° from the normal to the bc plane": 0.45, "along b": 0.55, "at 9° from c": 1.6}, "hole_density_of_states_mass_mₑ": 0.7, "effective_density_of_valence_states_at_300_K_per_cm3": 1.5e+19, "valence_top_at": "zone-boundary point k = (0, 1, 0)", "distance_to_the_next_valence_band_eV": 0.37}, "structure": {"cell": {"a": 6.869, "b": 11.91, "c": 7.239, "beta": 108.56}, "sites": [["Na", "2a", 0, 0, 0], ["Na", "4g", 0, 0.3434, 0], ["Ag", "2d", 0, 0.5, 0.5], ["Hf", "4h", 0, 0.1688, 0.5], ["Se", "4i", 0.2169, 0, 0.7207], ["Se", "8j", 0.2453, 0.1792, 0.276]], "relaxed_in": "r²SCAN", "starting_structure": "a calculated one from the Alexandria database"}, "ground_state": {"method": "r²SCAN", "program": "dft", "energy_above_hull_meV_per_atom": 19, "magnetic_order": "none"}, "run_times": {"this_property": ["r²SCAN single point with band energies, 5 runs (12 atoms, 36 k-points): from 13 s (bands at 64 k-points) to 43 s (bands at 320 k-points) on 16 vCPUs (Intel Xeon), summing to 2.2 min.", "BoltzTraP2, band interpolation and Boltzmann transport (12 atoms, 6 bands, 579 irreducible k-points): 5 s on 4 vCPUs (Intel Xeon).", "Together these used 36 vCPU-minutes."]}}